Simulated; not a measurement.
{"formula": "Cu2Ga2Te3S", "space_group": "C2", "property": "Seebeck coefficient against doping and temperature", "of": {"carriers": "electrons"}, "method": {"name": "Boltzmann equation at a constant relaxation time, on HSE06's bands with spin–orbit coupling, as our own script fitted them to its levels and r²SCAN's", "program": "The DFT code and BoltzTraP2 26.3.1", "known_error": "In our tests on 16 doped crystals with gaps under 1 eV in r²SCAN, it missed 66 measured coefficients by 20 μV/K in the median, and nine in ten by under 70."}, "notes": ["BoltzTraP2 interpolated the bands from 429 k-points that symmetry leaves distinct, and misses further points near the edges by about 1 meV.", "Each mass is that of one parabolic band with as many electrons and the same conductivity or Seebeck coefficient.", "The values without an axis are for grains of all orientations side by side. In so low a symmetry the axes are the conductivity's principal ones, which are found anew at each doping and temperature.", "While one sign of carrier conducts, the coefficient depends on how the relaxation time changes with energy, and not on its length. The second set of values has scattering in proportion to the density of states, which in doped crystals missed measurements by more, nearly always falling short, and sometimes had the wrong sign.", "Doping only moves the Fermi level in the static crystal's bands, which is crude at 10²¹ per cm³. Phonon drag and polarons are left out, and whether the crystal can be so doped or so heated isn't calculated.", "The remaining notes are on the crystal's structure and ground state.", "r²SCAN+rVV10 puts Cu's and Ag's filled d levels too high, so such a compound's gap is typically 0.6 to 1.1 eV too narrow, and can close."], "caution": "Some of these results are doubtful; see the notes after them.", "structure": {"cell": {"a": 12.885, "b": 5.837, "c": 5.816, "beta": 116.17}, "sites": [["Cu", "4c", 0.113, 0, 0.8357], ["Ga", "4c", 0.1194, 0.4545, 0.3866], ["Te", "2a", 0, 0.7312, 0], ["Te", "4c", 0.2495, 0.7221, 0.7656], ["S", "2b", 0, 0.2252, 0.5]], "relaxed_in": "r²SCAN+rVV10", "starting_structure": "a calculated one, made by putting other elements into a structure from the Materials Project or the Crystallography Open Database and relaxing it with the learned potential PET-OMat"}, "values": {"net_doping_per_cm3": [1e+18, 1e+19, 1e+20, 1e+21], "seebeck_coefficient_microvolt_per_K": {"300 K": [-266, -137, -71, null], "600 K": [-434, -259, -133, -66], "900 K": [-539, -349, -190, -93]}, "seebeck_coefficient_with_scattering_by_density_of_states_microvolt_per_K": {"300 K": [-191, -26, -22, null], "600 K": [-297, -116, -31, 24], "900 K": [-383, -193, -57, 16]}, "seebeck_coefficient_by_axis_microvolt_per_K": {"best conducting": {"300 K": [-269, -141, -73, null], "600 K": [-439, -264, -135, -65], "900 K": [-542, -352, -191, -91]}, "second": {"300 K": [-265, -138, -72, null], "600 K": [-435, -261, -136, -71], "900 K": [-542, -352, -195, -98]}, "third": {"300 K": [-265, -132, -66, null], "600 K": [-425, -250, -126, -63], "900 K": [-528, -338, -182, -86]}}, "conductivity_over_relaxation_time_1e18_per_ohm_m_s": {"300 K": [0.17, 1.5, 10, null], "600 K": [0.13, 1.2, 9.4, 55], "900 K": [0.1, 0.98, 8.3, 51]}, "conductivity_over_relaxation_time_by_axis_1e18_per_ohm_m_s": {"best conducting": {"300 K": [0.2, 1.8, 13, null], "600 K": [0.16, 1.5, 12, 70], "900 K": [0.12, 1.2, 10, 64]}, "second": {"300 K": [0.17, 1.5, 10, null], "600 K": [0.13, 1.2, 9.5, 59], "900 K": [0.1, 0.98, 8.4, 54]}, "third": {"300 K": [0.14, 1.2, 7.6, null], "600 K": [0.1, 0.95, 6.9, 37], "900 K": [0.077, 0.74, 6.0, 34]}}, "undoped_seebeck_coefficient_microvolt_per_K": {"900 K": -347}, "undoped_seebeck_coefficient_with_scattering_by_density_of_states_microvolt_per_K": {"900 K": -675}, "undoped_seebeck_coefficient_by_axis_microvolt_per_K": {"best conducting": {"900 K": -434}, "second": {"900 K": -362}, "third": {"900 K": -209}}, "undoped_conductivity_over_relaxation_time_1e18_per_ohm_m_s": {"900 K": 0.0011}, "undoped_conductivity_over_relaxation_time_by_axis_1e18_per_ohm_m_s": {"best conducting": {"900 K": 0.0012}, "second": {"900 K": 0.0011}, "third": {"900 K": 0.00089}}, "undoped_carriers_of_each_sign_per_cm3": {"900 K": 7300000000000000.0}, "fermi_level_above_the_conduction_band_bottom_eV": {"300 K": [-0.01, 0.08, 0.22, null], "600 K": [-0.1, 0.03, 0.2, 0.49], "900 K": [-0.24, -0.06, 0.15, 0.46]}, "conductivity_mass_in_electron_masses": {"300 K": [0.16, 0.19, 0.28, null], "600 K": [0.22, 0.23, 0.3, 0.51], "900 K": [0.28, 0.29, 0.34, 0.55]}, "seebeck_mass_in_electron_masses": {"300 K": [0.17, 0.25, 0.52, null], "600 K": [0.31, 0.37, 0.56, 1.1], "900 K": [0.47, 0.5, 0.63, 1.1]}, "highest_power_factor_over_relaxation_time_1e10_W_per_m_K2_s": {"300 K": 7.0, "600 K": 24, "900 K": 44}, "doping_at_that_power_factor_per_cm3": {"300 K": 9e+20, "600 K": 1e+21, "900 K": 1e+21}, "seebeck_coefficient_at_that_power_factor_microvolt_per_K": {"300 K": -36, "600 K": -66, "900 K": -93}, "with_a_coefficient_of_at_least_100_microvolt_per_K": {"highest_power_factor_over_relaxation_time_1e10_W_per_m_K2_s": {"300 K": 4.9, "600 K": 18, "900 K": 43}, "doping_at_that_power_factor_per_cm3": {"300 K": 4e+19, "600 K": 2e+20, "900 K": 8e+20}, "seebeck_coefficient_at_that_power_factor_microvolt_per_K": {"300 K": -100, "600 K": -100, "900 K": -101}}, "gap_of_these_bands_eV": 1.36}, "ground_state": {"method": "r²SCAN+rVV10", "program": "dft", "energy_above_hull_meV_per_atom": 29, "magnetic_order": "none"}, "notes_on_the_results": {"notes": ["The bands are r²SCAN's, corrected by a fit to HSE06's own levels at 41 k-points. Near the edges the fit misses a point that is left out of it by about 4 meV, on average.", "The bands have a gap of 1.36 eV, against a gap of 0.74 eV in r²SCAN with spin–orbit coupling.", "Within 0.3 eV of their bottom, the conduction bands have minima at Γ (one valley) and at the zone-boundary point k = (0.5, 0.5, −0.5) (2 valleys, 0.12 eV higher). Here k is in the reciprocal axes of the conventional cell. Valleys with a barrier of under 15 meV between them count as one.", "The undoped values hang on the gap, and the coefficient above all on the assumption that electrons and holes have the same relaxation time. At 900 K they hold only for a perfect crystal, since a real one's defects can outnumber so few carriers. At 300 and 600 K the gap is too wide for the sums to give them.", "A null Seebeck coefficient at one doping is where the Fermi level would lie over 0.5 eV beyond the gap, which wasn't calculated.", "The highest power factor is sought among the dopings of 10¹⁷ to 10²¹ per cm³ that give the coefficient the carriers' own sign, and leave the Fermi level within 0.5 eV of the gap. At 300, 600 and 900 K it is still rising at one of those limits. At 300, 600 and 900 K its coefficient is under 100 μV/K in size, so the carriers' own conduction of heat would leave a poor thermoelectric."]}, "run_times": {"this_property": ["r²SCAN single point, 2 runs (8 atoms): 10 s (48 k-points) and 20 s (200 k-points) on 4 vCPUs (AMD EPYC).", "r²SCAN single point with band energies (8 atoms, 135 k-points, bands at 179 k-points): 17 s on 16 vCPUs (AMD EPYC).", "r²SCAN single point with band energies (8 atoms, 135 k-points, bands at 5 k-points): 18 s on 4 vCPUs (AMD EPYC).", "r²SCAN+SOC single point with band energies, 9 runs (8 atoms, 96 k-points): from 19 s (bands at 7 k-points) to 47 s (bands at 96 k-points) on 16 vCPUs (AMD EPYC), summing to 5.1 min.", "Gaussian-process model of a hybrid's correction to the bands, 3 runs: 2 s each on 4 vCPUs (AMD EPYC), summing to 6 s.", "HSE06+SOC single point with band energies, 2 runs (8 atoms, 16 k-points, light settings): 3.4 min (bands at 19 k-points) and 3.8 min (bands at 15 k-points) on 16 vCPUs (AMD EPYC).", "BoltzTraP2, band interpolation and Boltzmann transport (8 atoms, 14 bands, 429 irreducible k-points): 24 s on 4 vCPUs (AMD EPYC).", "BoltzTraP2, band interpolation and search for valleys (8 atoms, 14 bands, 429 irreducible k-points): 18 s on 4 vCPUs (AMD EPYC).", "Together these used 3.4 vCPU-hours."]}}